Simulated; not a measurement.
{"formula": "Ca2In5Ga", "space_group": "I4/mmm", "property": "orbital make-up of the electronic states", "method": {"name": "r²SCAN, with Löwdin's projections of the states", "program": "our DFT code", "known_error": "In our tests on 61 crystals, our DFT code and VASP agreed within 0.05 eV on a centre and 1 point on a share nine times in ten, but another choice of orbitals often changes a share by 10 to 60% of itself, and typically moves a centre by 0.1 eV, or by 0.3 for an early metal's d and 0.7 for a metal's p."}, "notes": ["Our DFT code projects the states on free atoms' orbitals, made orthogonal by Löwdin's method, and our own script averages over energy, so counts and shares are approximate.", "A shell's centre is the mean energy of the middle 80% of its filled states, over all its element's atoms, and its marks are the means around their 10% and 90% points. Its count includes its share of the bonds, so a formally empty shell has one too.", "Energies are from the Fermi level, and states are counted down to −17 eV. A shell may have gaps between its marks, so its centre is a mean and needn't be a level. Weight in a distant band can pull a mark far out, and the centre too.", "Densities of states are of both spins, and are converged to about 5%, except beside narrow peaks and in dips. Those at the Fermi level are averaged over about 0.1 eV, so beside a steep edge they take in its tail.", "The rest of the states lies in shells that aren't named, such as most elements' outer s, or in no orbital, as between the atoms. Most metals' empty p shells aren't projected on, so their neighbours' counts and shares take in part of that weight.", "The empty d shell of Ca is projected on for the shares, and not for the counts.", "The d shell of Ca is wide enough to take in part of the neighbours' states, so its weight at the Fermi level can be too high.", "These states are calculated without spin–orbit coupling, which would split In 5p."], "structure": {"cell": {"a": 6.518, "c": 9.34}, "sites": [["Ca", "4c", 0, 0.5, 0], ["In", "2a", 0, 0, 0], ["In", "8f", 0.25, 0.25, 0.25], ["Ga", "2b", 0, 0, 0.5]], "relaxed_in": "r²SCAN", "starting_structure": "a calculated one from the Alexandria database"}, "values": {"filled_shells": {"In 5s": {"electrons_per_atom": 1.3, "centre_eV": -5.13, "lower_mark_eV": -8.2, "upper_mark_eV": -1.6}, "In 5p": {"electrons_per_atom": 2.1, "centre_eV": -2.78, "lower_mark_eV": -7.0, "upper_mark_eV": -0.5}, "Ga 4s": {"electrons_per_atom": 1.4, "centre_eV": -5.44, "lower_mark_eV": -8.1, "upper_mark_eV": -1.8}, "Ga 4p": {"electrons_per_atom": 2.1, "centre_eV": -2.41, "lower_mark_eV": -6.6, "upper_mark_eV": -0.4}}, "states_at_the_fermi_level_per_eV_per_atom": 0.38, "mean_states_per_eV_per_atom_in_ranges_from_the_fermi_level": {"−1.5 to 0 eV": 0.48, "−0.3 to 0 eV": 0.43, "0 to 0.3 eV": 0.4, "0 to 1.5 eV": 0.45}, "shares_at_the_fermi_level_percent": {"In 5p": 47, "Ca 3d": 23, "In 5s": 13, "Ga 4p": 11, "Ga 4s": 3, "the rest": 3}, "states_at_the_fermi_level_per_eV_per_atom_of_its_element": {"Ca 3d": 0.36, "In 5s": 0.077, "In 5p": 0.29, "Ga 4s": 0.1, "Ga 4p": 0.33}}, "ground_state": {"method": "r²SCAN", "program": "our DFT code", "energy_above_hull_meV_per_atom": 75, "magnetic_order": "none"}, "notes_on_the_results": {"notes": ["Within 1.5 eV of the Fermi level the density of states, per eV and atom and averaged over about 0.1 eV, is highest (0.55) at −0.95 eV. Within 1.5 eV of the Fermi level it is lowest (0.37) at +0.85 eV.", "The remaining notes are on the crystal's structure and ground state.", "The crystal's relaxation began in space group I4mm with 8 atoms in the primitive cell, and ended within 0.03 Å of the higher symmetry of space group I4/mmm."]}, "run_times": {"this_property": ["Our DFT code, r²SCAN single point with density of states, 2 runs (8 atoms, 8×8×8 k-mesh, 14×14×14 k-mesh for the density of states): 33 to 38 s each on 16 vCPUs (AMD EPYC).", "Of these, the runs added for the analysis of the shells (methods run: r²SCAN) used 10 vCPU-minutes.", "Of these, the runs added for the analysis of the Fermi level (methods run: r²SCAN) used 8.8 vCPU-minutes.", "A calculation may also rest on runs that weren't added for it."]}}